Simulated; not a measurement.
{"formula": "Bi(HSO4)3", "space_group": "P6_3", "property": "relaxed structure and formation energy", "method": {"name": "r²SCAN", "program": "dft", "known_error": "On oxides and halides in our tests, it missed measured formation enthalpies by 0.07 eV per atom and volumes by 1% on average. Its competing phases and elements may have used any of our builds. Put on one zero, their energies agreed within 0.13 meV per atom in nine of ten, but about one magnetic run in fifty ended in another state."}, "notes": ["A learned potential took the relaxation's first steps, and DFT finished it. No distortion of lower symmetry was looked for, except any that an order of spins or orbitals brings, so the crystal may be unstable against one.", "The values with spin–orbit coupling rest on a further run, with no atom moved. All the others leave it out. In our tests on four compounds of Pb, formation energies lay 0.12 eV per atom below measured enthalpies on average without the coupling, and 0.03 below with it.", "The hull is built from a list of measured and predicted phases of these elements, in the same method. Most of those were relaxed by a learned potential and then loosely by DFT, which in a few left the potential's cell as it was.", "Without spin–orbit coupling, which lowers free atoms of Tl, Pb, Bi and Po, the cohesive energy is too high.", "A label such as O1 counts that element's sites, in the structure's order.", "Our list of phases has no other structure of this formula, so none was compared.", "With spin–orbit coupling a gap in r²SCAN is usually too narrow, so it needn't be nearer the real one than the gap without."], "structure": {"cell": {"a": 9.369, "c": 5.855}, "sites": [["Bi", "2b", "1/3", "2/3", 0.005], ["H", "6c", 0.0893, 0.2577, 0.1782], ["S", "6c", 0.0924, 0.6984, 0.5435], ["O", "6c", -0.0024, 0.2002, 0.0681], ["O", "6c", 0.0282, 0.4759, 0.044], ["O", "6c", 0.1834, 0.7596, 0.3301], ["O", "6c", 0.2063, 0.7469, 0.7386]], "relaxed_in": "r²SCAN", "before_relaxation": {"source": "a guess, made by putting other elements into another crystal's structure, and relaxing or resizing it with learned potentials", "space_group": "P6_3", "cell": {"a": 9.431, "c": 5.871}, "sites": [["Bi", "2b", "1/3", "2/3", 0], ["H", "6c", 0.0935, 0.265, 0.1835], ["S", "6c", 0.0882, 0.6953, 0.5433], ["O", "6c", 0.0004, 0.2044, 0.0762], ["O", "6c", 0.0326, 0.478, 0.0441], ["O", "6c", 0.1756, 0.7558, 0.3281], ["O", "6c", 0.205, 0.7418, 0.7335]]}}, "values": {"formation_energy_eV_per_atom": -1.317, "energy_above_hull_meV_per_atom": 0, "cohesive_energy_eV_per_atom": 4.07, "band_gap_eV": 5.16, "gap_is_direct": true, "least_direct_gap_eV": 5.16, "density_g_per_cm3": 3.73, "volume_Å3_per_atom": 11.71, "magnetic_order": "none", "formation_energy_with_spin_orbit_eV_per_atom": -1.285, "band_gap_with_spin_orbit_eV": 3.93, "least_direct_gap_with_spin_orbit_eV": 3.94, "dimensions_of_bonding": 3, "is_polar": true, "nearest_neighbours_Å": {"H–O": 0.99, "S–O": 1.45, "Bi–O": 2.3}, "neighbours": {"Bi": "9 O (3 at 2.30, 3 at 2.51 and 3 at 2.75 Å)", "H": "1 O at 0.99 Å, facing 1 O at 1.74 Å (O–H···O 157°)", "S": "4 O at 1.45 to 1.56 Å", "O1": "1 H at 0.99 Å and 1 S at 1.56 Å", "O2 and O3": "1 S at 1.45 to 1.46 Å and 1 Bi at 2.51 to 2.75 Å (S–O–Bi 139 to 140°)", "O4": "1 S at 1.47 Å and 1 Bi at 2.30 Å (S–O–Bi 147°)"}, "lowest_mixture_of_other_formulas": [{"formula": "H2SO4", "space_group": "C2/c", "share_of_atoms": 0.553, "formation_energy_eV_per_atom": -1.193, "structure_is_from": "the Materials Project"}, {"formula": "Bi2(SO4)3", "space_group": "C2/c", "share_of_atoms": 0.447, "formation_energy_eV_per_atom": -1.469, "structure_is_from": "the Materials Project"}], "energy_above_that_mixture_meV_per_atom": -1}, "notes_on_the_results": {"notes": ["Through its 9 O, Bi shares corners with 9 S. Through its 4 O, S shares corners with 3 Bi.", "The formation energy is relative to rhombohedral Bi, H₂ molecules, orthorhombic S₈ and O₂ molecules.", "The relaxed crystal is itself among the listed phases, one built by analogy with a form of LaH₃S₃O₁₂.", "No moments survive from a start with parallel spins.", "The band gap is direct, at K.", "Without spin–orbit coupling, a wide gap in r²SCAN of an oxide of Bi is typically within about 10% of the measured edge of absorption."]}, "run_times": {"relaxation_and_ground_state": ["The learned potential PET-MAD, first guess at the structure, which DFT may not use (38 atoms): 16 s on 4 vCPUs (Intel Xeon).", "r²SCAN single point, 2 runs (38 atoms): 13 s (112 k-points) and 21 s (36 k-points, spin-polarised) on 16 vCPUs (Intel Xeon).", "r²SCAN single point (38 atoms, 36 k-points): 27 s on 4 vCPUs (Intel Xeon).", "r²SCAN relaxation (38 atoms, 36 k-points, 8 steps): 26 s on 16 vCPUs (Intel Xeon).", "r²SCAN single point with band energies, 2 runs (38 atoms, 36 k-points): 24 s (bands at 53 k-points) and 26 s (bands at 17 k-points) on 16 vCPUs (Intel Xeon).", "r²SCAN+SOC single point with band energies, 2 runs (38 atoms, 36 k-points): 29 s (bands at 7 k-points) and 52 s (with a search for the band edges over many further k-points) on 16 vCPUs (Intel Xeon).", "Together these used 54 vCPU-minutes."]}}